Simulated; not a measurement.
{"formula": "Ti3Pt2In3", "space_group": "P-62m", "property": "electric field gradients and quadrupole couplings", "method": {"name": "r²SCAN", "program": "dft", "known_error": "These runs use the DFT code's usual PAW data, as the ground state did."}, "notes": ["The gradients are for atoms at rest. Vzz is the tensor's principal value of largest size. A coupling is the size of eQVzz/h, for the isotope's tabulated quadrupole moment Q (Stone, IAEA, INDC(NDS)-0833, 2021).", "Spin–orbit coupling is left out, which can move the gradients at and beside Pt and In. In our tests it moved some heavy elements' by next to nothing, and Bi's in Bi₂Se₃ by over half.", "We haven't compared a gradient at Pt with measurement, so the known error doesn't cover it.", "The remaining notes are on the crystal's structure and ground state.", "r²SCAN can give a metal moments that are too large, or that the real one lacks, and can choose the wrong order."], "caution": "Some of these results are doubtful; see the notes after them.", "structure": {"cell": {"a": 7.422, "c": 3.034}, "sites": [["Ti", "3f", 0.4076, 0, 0], ["Pt", "2d", "1/3", "2/3", 0.5], ["In", "3g", 0.7628, 0, 0.5]], "relaxed_in": "r²SCAN", "starting_structure": "a calculated one from the Alexandria database"}, "values": {"sites": {"Ti": {"Vzz_1e21_V_per_m2": 5.15, "asymmetry": 0.25, "isotope": "49Ti", "quadrupole_coupling_size_MHz": 30.8, "highest_NQR_line_MHz": 6.55}, "Pt": {"Vzz_1e21_V_per_m2": 7.48, "asymmetry": 0.01, "Vzz_axis": "along c (towards a neighbouring Pt)"}, "In": {"Vzz_1e21_V_per_m2": -8.92, "asymmetry": 0.07, "isotope": "115In", "quadrupole_coupling_size_MHz": 166, "highest_NQR_line_MHz": 27.7}}}, "ground_state": {"method": "r²SCAN", "program": "dft", "energy_above_hull_meV_per_atom": 0, "magnetic_order": "ferrimagnetic", "kind_of_order_is_decided_in_this_method": false}, "notes_on_the_results": {"notes": ["By Löwdin's projections in the DFT code, Pt's d orbitals hold 8.94 electrons, and dxy + dx²−y² − (dxz + dyz)/2 − dz² is −0.02, with z along the axis of Vzz. These counts move charge from anions to cations, so they compare only between sites with like neighbours, and to about 0.03 electron. A positive imbalance makes Vzz more positive, but uneven p orbitals, which aren't counted, often outweigh it.", "The gradient at Pt is what is left of large parts that cancel.", "At Ti and In, a coarser mesh of k-points may change the gradient by up to a quarter, or by 0.04 × 10²¹ V/m² where it is small.", "The gradients are those of the magnetic state, whose order, uneven filling of the orbitals or slight distortion can give a site a gradient or an asymmetry that the structure's symmetry forbids. Where it makes a site's atoms differ, the largest is given. Vzz runs from −8.92 to −8.59 at In. An NQR line leaves out the hyperfine field of that order, which would split it.", "The remaining notes are on the crystal's structure and ground state.", "The magnetic order is undecided, since most of the net moment is that of Ti spins, alone or in chains or layers, on which the other spins' couplings largely cancel, and no order was obtained that differs only in that these alternate."]}, "run_times": {"this_property": ["r²SCAN single point with electric field gradients (8 atoms, 3,267 k-points, spin-polarised): 5.5 min on 16 vCPUs (Intel Xeon).", "r²SCAN single point with electric field gradients on a coarser k-mesh as a check (8 atoms, 1,701 k-points, spin-polarised): 4.8 min on 4 vCPUs (Intel Xeon).", "r²SCAN single point (8 atoms, 784 k-points, spin-polarised): 66 s on 16 vCPUs (AMD EPYC).", "Together these used 2.1 vCPU-hours."]}}